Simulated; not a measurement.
{"material": "amorphous La₅₈Zr₄₂ oxide", "family": "amorphous high-κ oxides", "design": {"base": "Zr", "second": "La", "second_percent": 58, "third": null, "third_percent": 0, "fourth": null, "fourth_percent": 0, "nitrogen": 0}, "nominal_atomic_percent": {"La": 21.4, "O": 63.1, "Zr": 15.5}, "method": "One cell of this glass, which learned potentials quenched from the melt and DFT then relaxed. One cell's values scatter about the glass's. Springs kept the hot anions from pairing. So fast a quench leaves more disorder than a real glass has, and the composition may really crystallise or unmix. VASP then calculated the cells in r²SCAN+rVV10 at one k-point, without spin. A cell counts as relaxed if no force is over 0.15 eV/Å. A learned potential proposes how the ions follow a strain or a field, and directions in which it slides are pinned. That can leave one cell's modulus a fifth too high. The moduli are Voigt's averages, an upper bound. Neighbours are counted within 1.32 times the cation's usual distance to its three nearest anions, and their means are over the cations. The mean bond length averages each kind of bond's median. The formation energy is from the elements' crystals and molecules, whose runs had their own cutoff and k-meshes, with no correction. The electrons' responses are plain r²SCAN's. The spectrum is of independent electrons on a finer mesh, with the empty bands raised by HSE06's shift. Tauc's line is fitted where α is 30,000 to 200,000 per cm, and no gap is given where it ends well below the cells' lowest transitions. The index is at 633 nm, from ε∞ in a finite field, with that spectrum's dispersion.", "check_against_measurements": {"summary": "Against measurements on dense films and bulk glasses of oxides and oxynitrides, this method's mean error, and its root-mean-square error in a change, were: density 1% low and 5% (45 cases); Young's modulus 18% low and 21% (29 cases); index 1% high and 3% (34 cases); dielectric constant κ 3% low and 37% (76 cases); Tauc gap 13% low and 23% (31 cases, and 1 with no value). Over amorphous materials of all sorts, they were 1% high and 2% for 50 bond lengths, and 1% high and 13% for 53 coordination numbers. No formation energy or thermal conductivity was compared.", "properties": {"density": {"bar": "met", "least_change_taken_as_resolved": "12%"}, "Young's modulus": {"bar": "missed, with an error in a change of 21% (23% among films), against a bar of 11% and 64% for predicting no change", "least_change_taken_as_resolved": "26%"}, "refractive index": {"bar": "missed, with an error in a change of 4.1% among films, against a bar of 3.5% and 19% for predicting no change", "least_change_taken_as_resolved": "7%"}, "dielectric constant κ": {"bar": "missed, with an error in a change of 37% (45% among films), against a bar of 15% and 90% for predicting no change", "least_change_taken_as_resolved": "57%"}, "Tauc gap": {"bar": "missed, with an error in a change of 23%, against a bar of 9% and 39% for predicting no change", "least_change_taken_as_resolved": "26%"}, "mean bond length": {"bar": "missed, with an error in a change of 2.7% among films, against a bar of 2% and 22% for predicting no change", "least_change_taken_as_resolved": "4%"}, "mean coordination number": {"bar": "missed, with an error in a change of 13% (15% among films), against a bar of 10% and 69% for predicting no change", "least_change_taken_as_resolved": "17%"}}}, "known_limit": "In the comparison with measurements, five of nine films with much La or Zr had a calculated κ of 1.6 to 1.8 times the measured one, though two of LaLuO₃ had a third too little. So a rise in κ that comes from adding either may not be real.", "atoms_in_the_cell": {"La": 22, "O": 65, "Zr": 16}, "density_g_per_cm3": 5.923, "youngs_modulus_gpa": 98.808, "mean_coordination": 6.474, "mean_bond_length_angstrom": 2.317, "formation_energy_ev_per_atom": -3.693, "static_dielectric_constant": 24.669, "refractive_index": 2.107, "tauc_gap_ev": 5.06, "bulk_modulus_gpa": 98.218, "shear_modulus_gpa": 37.081, "electronic_dielectric_constant": 4.295, "hse06_gap_between_levels_at_gamma_ev": 4.727, "failures": [], "structure_from_the_learned_potential": {"cubic_cell_side_angstrom": 11.617, "positions_angstrom": {"La": [[5.937, 2.424, 0.44], [8.9, 6.646, 1.769], [11.134, 9.925, 8.389], [7.982, 10.442, 2.705], [9.999, 2.368, 2.682], [0.113, 1.778, 9.436], [5.3, 8.848, 8.831], [2.846, 9.78, 6.646], [9.667, 5.667, 8.729], [4.056, 5.708, 6.213], [8.002, 0.225, 9.304], [11.472, 7.809, 5.057], [9.845, 1.874, 6.386], [2.83, 8.208, 2.989], [0.274, 6.987, 0.472], [5.872, 11.536, 6.003], [8.572, 5.232, 5.328], [1.136, 0.199, 3.902], [10.672, 10.756, 0.443], [6.33, 3.073, 7.713], [1.504, 4.27, 3.161], [3.006, 4.156, 9.278]], "O": [[2.601, 4.055, 6.874], [5.109, 9.065, 6.326], [10.26, 4.351, 1.155], [0.892, 5.627, 8.318], [10.198, 0.479, 8.179], [4.757, 2.182, 5.853], [3.856, 2.168, 8.291], [1.101, 11.598, 11.121], [5.144, 5.005, 8.506], [0.772, 8.614, 10.245], [5.785, 3.435, 2.648], [10.54, 6.06, 6.489], [0.69, 1.924, 2.043], [6.144, 4.84, 5.395], [9.49, 8.18, 8.419], [0.53, 2.616, 7.086], [9.846, 6.817, 10.865], [4.916, 6.469, 1.776], [3.102, 9.81, 9.628], [7.729, 5.334, 3.183], [6.684, 9.324, 10.69], [4.81, 7.166, 10.841], [6.886, 8.221, 2.655], [7.323, 10.045, 7.906], [3.916, 9.171, 1.052], [6.462, 1.829, 9.831], [7.44, 10.001, 4.997], [4.742, 11.174, 8.103], [1.592, 9.365, 4.613], [6.193, 10.568, 1.309], [9.087, 9.0, 0.924], [8.095, 2.513, 1.069], [1.066, 8.995, 1.219], [3.473, 7.383, 7.949], [7.256, 6.947, 0.093], [7.83, 4.448, 10.294], [1.887, 0.332, 8.069], [3.787, 0.153, 11.429], [2.651, 3.762, 1.083], [2.898, 0.14, 5.563], [9.51, 10.156, 10.149], [7.558, 1.186, 7.033], [10.645, 3.82, 9.75], [3.983, 1.605, 1.956], [1.003, 8.466, 7.37], [2.327, 2.343, 4.427], [2.072, 6.26, 1.907], [9.946, 1.441, 10.943], [1.498, 5.904, 5.126], [7.22, 7.123, 9.015], [5.61, 0.613, 3.639], [2.21, 6.143, 10.706], [7.58, 7.401, 5.647], [2.311, 2.216, 10.416], [10.88, 3.9, 4.822], [8.57, 3.926, 7.224], [10.159, 9.523, 6.137], [2.372, 11.221, 1.946], [4.871, 4.389, 11.147], [10.696, 1.011, 4.515], [9.711, 0.142, 2.156], [4.586, 9.725, 3.676], [10.858, 7.105, 2.914], [3.802, 4.46, 3.928], [4.644, 6.999, 4.349]], "Zr": [[1.754, 7.352, 8.919], [2.281, 1.598, 0.779], [2.643, 1.918, 6.597], [0.524, 4.669, 6.402], [2.328, 9.972, 11.529], [8.399, 8.884, 6.745], [6.011, 8.457, 4.598], [4.51, 11.155, 2.183], [3.471, 0.418, 9.373], [3.541, 5.597, 0.577], [8.52, 8.353, 10.416], [5.704, 5.293, 3.376], [6.239, 5.777, 10.177], [9.314, 3.398, 11.282], [5.859, 8.36, 0.747], [4.433, 2.449, 3.858]]}}, "structure_relaxed_by_dft": {"cubic_cell_side_angstrom": 11.592, "positions_angstrom": {"La": [[5.915, 2.417, 0.428], [8.863, 6.642, 1.766], [11.131, 9.92, 8.388], [7.921, 10.461, 2.709], [9.981, 2.376, 2.675], [0.11, 1.781, 9.428], [5.291, 8.838, 8.814], [2.854, 9.762, 6.615], [9.602, 5.653, 8.712], [4.061, 5.711, 6.201], [7.986, 0.233, 9.284], [11.453, 7.805, 5.073], [9.816, 1.87, 6.376], [2.832, 8.179, 2.981], [0.258, 6.968, 0.475], [5.866, 11.504, 5.98], [8.575, 5.211, 5.299], [1.118, 0.175, 3.884], [10.651, 10.732, 0.462], [6.297, 3.07, 7.673], [1.474, 4.265, 3.162], [2.988, 4.157, 9.249]], "O": [[2.605, 4.046, 6.837], [5.125, 9.019, 6.321], [10.261, 4.337, 1.166], [0.934, 5.625, 8.299], [10.182, 0.495, 8.171], [4.761, 2.178, 5.838], [3.83, 2.162, 8.267], [1.094, 11.572, 11.078], [5.129, 5.002, 8.475], [0.778, 8.611, 10.246], [5.756, 3.427, 2.624], [10.525, 6.042, 6.498], [0.667, 1.91, 2.031], [6.135, 4.82, 5.373], [9.491, 8.162, 8.414], [0.54, 2.615, 7.092], [9.815, 6.789, 10.848], [4.893, 6.472, 1.766], [3.091, 9.767, 9.598], [7.718, 5.278, 3.158], [6.68, 9.309, 10.656], [4.792, 7.164, 10.802], [6.872, 8.193, 2.64], [7.325, 10.026, 7.901], [3.89, 9.148, 1.045], [6.426, 1.815, 9.816], [7.444, 9.975, 4.988], [4.75, 11.156, 8.087], [1.583, 9.344, 4.592], [6.164, 10.543, 1.27], [9.067, 8.978, 0.91], [8.077, 2.502, 1.084], [1.039, 8.982, 1.24], [3.487, 7.356, 7.931], [7.229, 6.929, 0.081], [7.798, 4.433, 10.285], [1.875, 0.299, 8.029], [3.783, 0.161, 11.407], [2.629, 3.74, 1.079], [2.928, 0.14, 5.526], [9.504, 10.147, 10.13], [7.54, 1.191, 7.0], [10.611, 3.819, 9.724], [3.965, 1.601, 1.96], [1.018, 8.457, 7.361], [2.312, 2.343, 4.424], [2.044, 6.243, 1.906], [9.912, 1.44, 10.932], [1.491, 5.89, 5.11], [7.228, 7.086, 8.976], [5.646, 0.615, 3.6], [2.195, 6.133, 10.693], [7.616, 7.379, 5.607], [2.307, 2.213, 10.388], [10.844, 3.881, 4.822], [8.537, 3.916, 7.194], [10.153, 9.523, 6.151], [2.359, 11.192, 1.933], [4.843, 4.379, 11.111], [10.683, 1.0, 4.525], [9.696, 0.123, 2.189], [4.606, 9.704, 3.669], [10.78, 7.071, 2.98], [3.79, 4.452, 3.898], [4.635, 6.988, 4.332]], "Zr": [[1.777, 7.358, 8.916], [2.267, 1.603, 0.777], [2.624, 1.909, 6.577], [0.532, 4.668, 6.403], [2.3, 9.939, 11.501], [8.397, 8.863, 6.742], [6.021, 8.431, 4.588], [4.493, 11.134, 2.167], [3.462, 0.409, 9.352], [3.516, 5.577, 0.582], [8.509, 8.346, 10.39], [5.694, 5.283, 3.362], [6.215, 5.764, 10.15], [9.292, 3.396, 11.265], [5.836, 8.346, 0.735], [4.421, 2.447, 3.847]]}}, "run_times": ["melt and quench on the learned potential PET-MAD-S 1.6 (with VASP's single points, to correct its pressure), 6 runs (100 to 103 atoms): 4,862 to 8,446 s each on 4 vCPUs (AMD EPYC, Intel Xeon).", "r²SCAN+rVV10 relaxation in VASP, 6 runs (100 to 103 atoms): 473 to 1,780 s each on 16 vCPUs (AMD EPYC, Intel Xeon).", "r²SCAN response to a field in VASP, 4 runs (103 atoms): 2,128 to 4,962 s each on 16 vCPUs (AMD EPYC, Intel Xeon).", "r²SCAN+rVV10 force constants in VASP, 4 runs (103 atoms): 1,076 to 1,583 s each on 16 vCPUs (AMD EPYC).", "r²SCAN+rVV10 elastic constants in VASP, 6 runs (100 to 103 atoms): 1,211 to 4,538 s each on 16 vCPUs (AMD EPYC, Intel Xeon).", "HSE06 levels in VASP, 4 runs (103 atoms): 620 to 663 s each on 16 vCPUs (AMD EPYC).", "r²SCAN optical spectrum in VASP, 4 runs (103 atoms): 944 to 2,332 s each on 16 vCPUs (AMD EPYC, Intel Xeon)."]}